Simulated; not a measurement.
{"formula": "YNiRuGa2", "space_group": "I-4m2", "property": "Mössbauer parameters", "of": {"nucleus": "99Ru"}, "method": {"name": "r²SCAN", "program": "dft", "known_error": "In our tests its isomer shifts missed 11 measured ones by 0.06 mm/s on average, of a range of 1.9."}, "notes": ["The parameters are for atoms at rest. Velocities are for the γ ray of 89.4 keV. The coupling is eQVzz, for the excited level's tabulated quadrupole moment Q of +231 mb (Stone, IAEA, INDC(NDS)-0833, 2021).", "The isomer shift is against Ru metal, from the density at the nucleus by a straight line that is fitted to the measured shifts of 11 sites. Four of those are complex ions, which we calculated in salts of our own choice. We haven't compared this nucleus's calculated couplings with measured ones."], "values": {"sites": {"Ru": {"isomer_shift_mm_per_s": -0.34, "quadrupole_coupling_mm_per_s": 0.1, "Vzz_1e21_V_per_m2": 1.29, "asymmetry": 0, "Vzz_axis": "along c"}}}, "structure": {"cell": {"a": 4.128, "c": 9.959}, "sites": [["Y", "2a", 0, 0, 0], ["Ni", "2c", 0, 0.5, 0.25], ["Ru", "2d", 0, 0.5, 0.75], ["Ga", "4e", 0, 0, 0.3726]], "relaxed_in": "r²SCAN", "starting_structure": "a calculated one from the Alexandria database"}, "ground_state": {"method": "r²SCAN", "program": "dft", "energy_above_hull_meV_per_atom": 23, "magnetic_order": "none"}, "notes_on_the_results": {"notes": ["By Löwdin's projections, Ru's d orbitals hold 7.53 electrons, and dxy + dx²−y² − (dxz + dyz)/2 − dz² is −0.10, with z along the axis of Vzz. These counts move charge from anions to cations, so they compare only between sites with like neighbours, and to about 0.03 electron. A positive imbalance makes Vzz more positive, but uneven p orbitals, which aren't counted, often outweigh it."]}, "run_times": {"this_property": ["r²SCAN single point with electric field gradients, 2 runs (5 atoms): 32 s (2,304 k-points) and 58 s (4,800 k-points) on 4 vCPUs (AMD EPYC).", "r²SCAN single point (5 atoms, 1,125 k-points): 25 s on 4 vCPUs (AMD EPYC).", "Together these used 7.7 vCPU-minutes."]}}